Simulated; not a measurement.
{"formula": "Ti3CrGa2C2", "space_group": "P3m1", "property": "plasma frequency and Fermi velocity", "method": {"name": "r²SCAN", "program": "The DFT code and BoltzTraP2 26.3.1", "known_error": "In our tests on 28 metals, its plasma frequencies missed the measured ones by 13% in the median and were mostly too high, most of all in the magnets Fe and FeSn, at 1.7 and 2.6 times the measured."}, "notes": ["BoltzTraP2 interpolated the bands from 7502 irreducible k-points. The sums over the Fermi surface are at 300 K, without spin–orbit coupling, averaged over magnetic domains. The plasma frequency is Drude's, unscreened. All electrons are taken to have one mean free path λ, which isn't calculated. Correlations that make electrons heavier are left out.", "These are the figures of the magnetic order that is given, and can change much with that order.", "The remaining notes are on the crystal's structure and ground state.", "r²SCAN puts the magnetic metals Cr, Fe and Co too low in energy beside many of their compounds, so one that has been made can seem unstable, most of all where that element is among its competing phases.", "r²SCAN can give a metal moments that are too large, or that the real one lacks, and can choose the wrong order."], "caution": "The crystal's structure or ground state is in some doubt; see the notes after the results.", "values": {"plasma_frequency_eV": 2.36, "rms_fermi_velocity_1e5_m_per_s": 2.9, "resistivity_times_mean_free_path_1e-16_ohm_m2": 28.7, "lowest_plasma_frequency_eV": 1.11, "highest_plasma_frequency_eV": 2.78, "resistivity_times_mean_free_path_along_best_axis_1e-16_ohm_m2": 21.1, "resistivity_times_mean_free_path_along_worst_axis_1e-16_ohm_m2": 104}, "structure": {"cell": {"a": 3.033, "c": 13.107}, "sites": [["Ti", "1a", 0, 0, 0], ["Ti", "1a", 0, 0, 0.3347], ["Ti", "1b", "1/3", "2/3", 0.5107], ["Cr", "1b", "1/3", "2/3", 0.8339], ["Ga", "1a", 0, 0, 0.6774], ["Ga", "1b", "1/3", "2/3", 0.1674], ["C", "1c", "2/3", "1/3", 0.4222], ["C", "1c", "2/3", "1/3", 0.9119]], "relaxed_in": "r²SCAN", "starting_structure": "a calculated one, made by putting other elements into a structure from the Materials Project or the Crystallography Open Database and relaxing it with the learned potential PET-OMat"}, "ground_state": {"method": "r²SCAN", "program": "dft", "energy_above_hull_meV_per_atom": 65, "magnetic_order": "antiferromagnetic"}, "notes_on_the_results": {"notes": ["The plasma frequency is 2.78 eV in the ab plane and 1.11 along c, with a root mean square of 2.36. On their own k-mesh, these sums have 0.33 states per eV and atom at the Fermi level.", "The resistivity times λ is 21.1 × 10⁻¹⁶ Ω m² in the ab plane and 104 along c, with a harmonic mean of 28.7.", "The remaining notes are on the crystal's structure and ground state.", "A non-collinear magnetic order, of which none was calculated, is likely to be lower.", "In its magnetic order, a distortion shifts atoms by up to 0.01 Å, which is averaged out in the structure that is given."]}, "run_times": {"this_property": ["r²SCAN single point with band energies, 37 runs (32 atoms, 256 k-points, spin-polarised): from 2.0 min (bands at 60 k-points) to 14 min (bands at 387 k-points) on 16 vCPUs, summing to 3.5 h.", "BoltzTraP2, band interpolation and Boltzmann transport, 5 runs (32 atoms, 20 bands): from 4 s (60 irreducible k-points) to 45 s (2,704 irreducible k-points) on 4 vCPUs (AMD EPYC), summing to 64 s.", "BoltzTraP2, band interpolation and Boltzmann transport (32 atoms, 20 bands, 7,502 irreducible k-points): 2.6 min on 32 vCPUs (AMD EPYC).", "Together these used 58 vCPU-hours."]}}